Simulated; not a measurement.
{"step": "SiH3Cl* → SiH3* + Cl*", "covered_by": "O*, 13 in the cell, or 13.4 a nm²", "face": "CsCl-type RuSi(110)", "about": "Part of a network of reactions for the thermal atomic layer deposition of RuSi on itself. The slab was cut from the crystal at rev-vdW-DF2's lattice (a = 2.931 Å), and is 6.3 Å thick, with its lowest 50% of atoms held and Ru and Si outermost. In rev-vdW-DF2 it had the lowest surface energy of 8 endings of 5 low-index faces that aren't polar, each in its smallest cell, at chemical potentials midway between those of the film's equilibria with its two neighbouring solids. In rev-vdW-DF2's tests of this slab with Cl, CO and an adatom, a finer k-mesh than the energies' moved an energy of adsorption by up to 0.03 eV (1.5%), a wider cell (where the site was the same) by 0.02 eV (1.1%), and more held layers by 0.04 eV (2.2%), where the percentages are of those energies' mean size. The film is taken to be this form of the crystal, though it may grow in another, or be amorphous.", "method": "Plane-wave PAW DFT in our DFT code. rev-vdW-DF2 made the structures and vibrations, from starts that learned potentials proposed, and r²SCAN+rVV10, optB88-vdW and RPBE are single points on those structures. optB88-vdW is close kin to rev-vdW-DF2, so their agreement shows little. RPBE has no dispersion, so it binds large fragments too weakly, to the slab and to each other. A star marks what is adsorbed. Energies are electronic, with no zero-point energy unless they say so. PET-MAD ran with D3 dispersion. The slab is Ru32Si32, with its lowest 32 atoms held, in a cell of 0.97 nm² by 25 Å, with a dipole correction. Its k-mesh is 2×2 shifted for structures and 3×3 for energies, which are extrapolated from a Gaussian smearing of 0.2 eV. Each energy had a search for lower electronic states. rev-vdW-DF2's also tested for a magnet, and the other methods have spin only where it found one. In a bond or a structure the slab's atoms are marked (s) and the layer's (l), and z is from the slab's highest atom under the layer alone. Atoms count as bonded within 1.22 times the sum of their covalent radii plus 0.1 Å, and hollows of different stacking aren't told apart. Wavenumbers are with the slab held still, so by the reduced mass the stretch of a bond to one of its atoms is too low, by up to about half where that atom is much the lighter. The layer is held still too, so the stretch of a heavy atom's bond to one of its light atoms can be several times too low. The layer's copies are spectators, and whatever the equation names is added to them. Every structure has that same count, which stay whole on the slab but are arranged anew, and its energy is taken against the layer alone, as its own search arranged it, which needn't be the lowest way. What is added can squeeze the spectators into the rest of a small cell, which can cost more than on a wide face at this coverage. Only a metal atom that is added, bare or in a complex, may bond to spectators, and not if one of its ligands is their like. Any other bond to one counts as another species, and so as another step. Whether such a layer would form, or last at a process's temperature, isn't tested here. Each reactant and product is at its lowest found, in a cell of its own with the whole layer. But SiH3Cl* was sought by landing the free molecule, so a lower form may lie behind a barrier. A path may pass through such a form, and the values still count from the given one.", "the_layer_alone_in_rev-vdW-DF2": {"copies_by_their_bonds": {"O to 2 Ru and 1 Si": 5, "O to 2 Si": 5, "O to 1 Ru and 2 Si": 2, "O to 1 Ru and 1 Si": 1}, "copies_under_a_slab_atom": 1, "it_rebuilds_the_face": "It moves atoms of the slab by up to about 1.5 Å."}, "search": "The learned potential PET-MAD began 36 scans and 80 guesses with the bonds half made, tried tops in 144 further arrangements of the spectators, and refined the lowest. DFT tried 1 of its lowest paths, and a lower one may exist. Moves between sites, of the spectators too, are taken to be faster than the step.", "known_errors": ["Against 15 barriers of small molecules on Ru, Rh, Ir and NiAl, derived from measurements (three are those of functionals that match molecular beams, one of them RPBE), the mean absolute error was 0.41 eV (46% of the mean size) in rev-vdW-DF2, 0.50 (55%) in r²SCAN+rVV10, 0.35 (39%) in optB88-vdW and 0.16 (18%) in RPBE. On average rev-vdW-DF2 put the 7 from the gas 0.56 eV (77%) too low, the 5 splittings on the surface 0.29 eV (31%) too low and the 3 recombinations 0.28 eV (22%) too high. In rev-vdW-DF2, 29 differences between them of over 0.2 eV (0.87 on average) were 58% off, and 86% had the right sign. So rev-vdW-DF2 missed our pass mark (0.2 eV and 25%, with differences under 50% off and 85% right in sign). RPBE met it. Trends between faces are barely tested. No measured case had a halogen, a precursor or a large ligand, or was on Mo or a silicide.", "That check is of clean faces. Among spectators only two values were checked, water's binding among O on Ru and CO's barrier to burning among O on Rh (with 0.44 of a layer, against the measured 0.5), and the mean absolute error was 0.18 eV (20% of the mean size) in rev-vdW-DF2, 0.33 (37%) in r²SCAN+rVV10, 0.18 (21%) in optB88-vdW and 0.27 (30%) in RPBE. These are too few for a pass.", "A lower arrangement may exist. A fragment that is no step's reactant has seldom had such a start.", "Of 161 random states and tops on covered faces, a search twice as long from another seed found one lower by over 0.1 eV for 29 (18%), by 1.12 eV at most, and only a higher one for 25. It found one for 1 of the 2 that had none.", "In 14 random cases with no spin in the narrower cells, VASP's r²SCAN+rVV10 gave the saddles' heights over their two ends within 0.008 eV of this program's on average (1.0% of their mean size), and 0.04 eV at worst."], "outcome": "The top is a saddle that was converged on DFT's forces, with a negative curvature along its mode. DFT relaxations from its two sides gave the structures before and after it. Those could stop at 0.05 eV/Å, so either may be a shelf and no true minimum.", "top_above_the_free_molecule_eV": {"covered": {"r²SCAN+rVV10": 1.37, "optB88-vdW": 1.42, "RPBE": 2.57, "signs": "agree"}, "clean": {"rev-vdW-DF2": -0.89, "r²SCAN+rVV10": -1.03, "optB88-vdW": -0.66, "RPBE": 0.08}}, "top_above_the_products_eV": {"covered": {"r²SCAN+rVV10": 1.9, "optB88-vdW": 1.66, "RPBE": 1.85}, "clean": {"rev-vdW-DF2": 0.46, "r²SCAN+rVV10": 0.44, "optB88-vdW": 0.54, "RPBE": 0.54}}, "rise_of_the_top_from_the_clean_face_eV": {"r²SCAN+rVV10": 2.4, "optB88-vdW": 2.08, "RPBE": 2.49, "signs": "agree"}, "rates": {"about": "By transition-state theory, at kT/h over the highest in free energy of the top and the two sides, with no tunnelling, diffusion or count of equivalent paths. Where two fragments meet, a constant is per site, and is to be multiplied by both coverages. The adsorbate's atoms vibrate harmonically on a rigid slab, with imaginary modes and those under 50 cm⁻¹ raised to that, which understates the entropy of what is loosely bound. They leave out the layer's own vibrations and the entropy of its arrangements. The reactants apart have no energy here, so no rise to them is counted.", "°C": [200, 300, 400], "backward": {"rev-vdW-DF2_zero_point_change_to_the_top_eV": -0.01, "rev-vdW-DF2_prefactor_over_the_top_at_300_°C_per_s": "3.0e+12", "log10_rate_constant_per_s": {"rev-vdW-DF2": [-3.3, -0.5, 1.4], "r²SCAN+rVV10": [-7.7, -4.2, -1.7], "optB88-vdW": [-5.2, -2.1, 0.1], "RPBE": [-7.1, -3.7, -1.3], "range": [4.4, 3.7, 3.1], "range_without_RPBE": [4.4, 3.7, 3.1]}}}, "in_rev-vdW-DF2": {"apart": {"Cl*": "Cl to 1 Si", "SiH3*": "Si to 1 Si"}, "along_the_path": {"before": {"eV_against_the_top_on_the_structures_mesh": -1.16, "parting_Si1–Cl5_Å": 2.12, "bonded": "no bond to the slab"}, "top": {"eV_against_the_top_on_the_structures_mesh": 0.0, "parting_Si1–Cl5_Å": 2.44, "bonded": "Si to 1 Si; Cl to 1 Si"}, "after": {"eV_against_the_top_on_the_structures_mesh": -0.65, "parting_Si1–Cl5_Å": 3.19, "bonded": "Si to 1 Si; Cl to 1 Si"}}, "at_the_top": {"bonds_to_the_slab_Å": {"Si1–Si(s)": [2.88], "Cl5–Si(s)": [2.26]}, "own_bonds_Å": {"Si1–H4": 1.5, "Si1–Cl5": 2.44}, "bader_charge_e": -0.17, "bader_charges_e": {"Si1": 2.34, "H2": -0.61, "H3": -0.63, "H4": -0.61, "Cl5": -0.66}, "work_function_eV": {"the_layer_alone": 5.73, "with_it": 5.47}, "wavenumbers_cm-1": "220i 69 109 137 165 237 245 481 618 819 847 1005 2106 2158 2242", "to_the_nearest_spectators_Å": ["H4–O(l) 2.59", "Cl5–O(l) 2.89", "Cl5–O(l) 2.91"]}}, "notes": ["In rev-vdW-DF2 the reactant's state has a rearranged layer and slab, which by themselves lie 0.72 eV below those against which the top is taken. The path wasn't joined to it, so no energy or rate is taken from that state.", "The two faces' tops are bound in unlike ways, so their difference includes a change of path."], "doubts": ["Some of these results are doubtful; see the notes after them."], "notes_on_the_results": {"doubts": ["Cl*, with the layer, moves an atom of the slab by about 1.99 Å, so it doesn't simply lie on the face as that was cut.", "In rev-vdW-DF2 2 of 3 starts of Cl* didn't stay as they were. The lowest of those moved an atom of the surface by 2.2 Å, 0.43 eV below the given state, which may be short-lived.", "SiH3*, with the layer, moves an atom of the slab by about 2.04 Å, so it doesn't simply lie on the face as that was cut.", "The top, with the layer, moves an atom of the slab by about 1.57 Å, so it doesn't simply lie on the face as that was cut."]}, "run_times": ["a search for a fragment's layers with the learned potential PET-MAD (84 atoms): 2,364 s on 16 vCPUs (AMD EPYC).", "anneals by molecular dynamics, and relaxations with a learned potential, and not DFT (77 atoms): 100 s on one shared H100.", "relaxations with a learned potential, and not DFT (77 atoms): 2 s on one shared H100.", "rev-vdW-DF2 relaxation of a slab in our DFT code, 5 runs (77 atoms): 63 to 152 s each on 16 vCPUs (AMD EPYC, Intel Xeon).", "rev-vdW-DF2 single point on a slab in our DFT code, with a search for lower electronic states, 4 runs (77 to 82 atoms): 57 to 746 s each on 16 vCPUs (AMD EPYC, Intel Xeon).", "a search for a fragment's poses with the learned potential PET-MAD (69 atoms): 256 s on 16 vCPUs (AMD EPYC).", "a search for a step's saddles with the learned potential PET-MAD, 2 runs (69 to 82 atoms): 614 to 3,944 s each on 16 vCPUs (AMD EPYC, Intel Xeon).", "a search for a fragment's poses among spectators with the learned potential PET-MAD (82 atoms): 922 s on 16 vCPUs (AMD EPYC).", "rev-vdW-DF2 search for a saddle and its ends in our DFT code, with the learned potential PET-MAD choosing the steps (82 atoms): 393 s on 16 vCPUs (AMD EPYC).", "r²SCAN+rVV10 single point on a slab in our DFT code, with a search for lower electronic states, 2 runs (77 to 82 atoms): 197 to 363 s each on 16 vCPUs (Intel Xeon).", "optB88-vdW single point on a slab in our DFT code, with a search for lower electronic states, 2 runs (77 to 82 atoms): 38 to 47 s each on 16 vCPUs (Intel Xeon).", "RPBE single point on a slab in our DFT code, with a search for lower electronic states, 2 runs (77 to 82 atoms): 25 to 44 s each on 16 vCPUs (AMD EPYC).", "rev-vdW-DF2 force constants of an adsorbate by finite differences in our DFT code (82 atoms): 277 s on 16 vCPUs (AMD EPYC)."]}